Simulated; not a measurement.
{"formula": "Tl2CdBr2Cl2", "space_group": "Ama2", "property": "Bader charges", "method": {"name": "r²SCAN+rVV10, with Bader's analysis of the density", "program": "our DFT code", "known_error": "In our tests on over 100 crystals, our DFT code's and VASP's mean charges of an element differed by 0.01 e in the median, and by about 0.3 e at most, in perchlorates, where our DFT code's match a calculation with all the electrons."}, "notes": ["A Bader charge is not an oxidation state: in a salt it's usually smaller, and in an alloy it also counts how the atoms share the space.", "Our own script averages the atoms' charges, and gives any maximum of the density on a bond between two like atoms of a non-metal or metalloid to those atoms.", "The values leave out spin–orbit coupling.", "The remaining notes are on the crystal's structure and ground state.", "Without spin–orbit coupling, the gap in r²SCAN+rVV10 of a halide of Tl or Pb is typically about 10% too narrow.", "With spin–orbit coupling a gap in r²SCAN+rVV10 is usually too narrow, so it needn't be nearer the real one than the gap without."], "values": {"mean_charges_e": {"Tl": 0.73, "Cd": 1.08, "Br": -0.6, "Cl": -0.67}, "mean_basin_volumes_Å3": {"Tl": 30.3, "Cd": 19.3, "Br": 37.1, "Cl": 30.3}}, "structure": {"cell": {"a": 10.73, "b": 10.354, "c": 7.835}, "sites": [["Tl", "4a", 0, 0, 0], ["Tl", "4b", 0.25, 0.219, 0.4659], ["Cd", "4b", 0.25, 0.2908, 0.9713], ["Br", "8c", 0.0459, 0.2987, 0.1505], ["Cl", "4b", 0.25, 0.0787, 0.8152], ["Cl", "4b", 0.25, 0.4656, 0.7544]], "relaxed_in": "r²SCAN+rVV10", "starting_structure": "a calculated one, made by putting other elements into a structure from the Materials Project or the Crystallography Open Database and relaxing it with the learned potential PET-OMat"}, "ground_state": {"method": "r²SCAN+rVV10", "program": "our DFT code", "energy_above_hull_meV_per_atom": 49, "magnetic_order": "none"}, "run_times": {"this_property": ["Our DFT code, r²SCAN+rVV10 single point with Bader charges (14 atoms, 96 k-points): 1.9 min on 4 vCPUs (Intel Xeon)."]}}